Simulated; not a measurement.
{"layers_of": "NH", "formula": "HN", "series": "Only the coverage changes.", "face": "C54-TiSi₂(131)", "about": "Part of a network of reactions for the thermal atomic layer deposition of TiSi2 on itself. The slab was cut from the crystal at rev-vdW-DF2's lattice (a = 4.805, b = 8.267, c = 8.541 Å), and is 7.5 Å thick, with its lowest 50% of atoms held and Si and Ti outermost. In rev-vdW-DF2 its surface energy is 10% above that of the lowest face that was tried, (111), at chemical potentials midway between those of the film's equilibria with its two neighbouring solids. In rev-vdW-DF2's tests of this slab with Cl, CO and an adatom, a finer k-mesh than the energies' moved an energy of adsorption by up to 0.01 eV (0.8%), a wider cell (where the site was the same) by 0.008 eV (0.5%), and more held layers by 0.01 eV (0.7%), where the percentages are of those energies' mean size. By rev-vdW-DF2's static energies this ending would take up more Si even at the film's Si-poor limit, so a lone fragment here binds to a face that would probably be partly covered. The film is taken to be this form of the crystal, though it may grow in another, or be amorphous.", "method": "Plane-wave PAW DFT in our DFT code. rev-vdW-DF2 made the structures and vibrations, from starts that learned potentials proposed, and r²SCAN+rVV10, optB88-vdW and RPBE are single points on those structures. optB88-vdW is close kin to rev-vdW-DF2, so their agreement shows little. RPBE has no dispersion, so it binds large fragments too weakly, to the slab and to each other. A star marks what is adsorbed. Energies are electronic, with no zero-point energy unless they say so. PET-MAD ran with D3 dispersion. The slab is Ti24Si48, with its lowest 36 atoms held, in a cell of 1.11 nm² by 25 Å, with a dipole correction. Its k-mesh is 2×2 shifted for structures and 3×3 shifted for energies, which are extrapolated from a Gaussian smearing of 0.2 eV. Each energy had a search for lower electronic states. rev-vdW-DF2's also tested for a magnet, and the other methods have spin only where it found one. Each layer is the lowest that was found with every copy whole and touching the slab, and with no atom of the slab over about 1.8 Å from its site. It has to repeat with the cell, so an order that doesn't fit is missed. Copies may not come within bonding distance, of about 1.25 single bonds, except by metal, Si or B atoms, or as bare P. Nothing here tests a layer against breaking up, or against a compound of the film.", "known_errors": ["Against 9 binding energies of H, O and small molecules on Ru, Rh and Ir, derived from measurements, the mean absolute error was 0.33 eV (29% of the mean size) in rev-vdW-DF2, 0.49 (43%) in r²SCAN+rVV10, 0.33 (29%) in optB88-vdW and 0.29 (25%) in RPBE. In rev-vdW-DF2, all of them were too strong. RPBE's error is mostly that of NH₃ and two alkanes, which it binds too weakly or not at all. In rev-vdW-DF2, 7 differences between them of over 0.2 eV (0.61 on average) were 25% off, and 100% had the right sign. So rev-vdW-DF2 missed our pass mark (0.2 eV and 25%, with differences under 50% off and 85% right in sign). Trends between faces are barely tested. No measured case had a halogen, a precursor or a large ligand, or was on Mo or a compound.", "Against the 7 densest layers seen in vacuum on Ru and Rh, the mean absolute error was 0.10 of a layer (17% of the mean size) in rev-vdW-DF2, 0.14 (23%) in r²SCAN+rVV10, 0.10 (17%) in optB88-vdW and 0.08 (14%) in RPBE. Ours end where one more molecule binds by under 30 kT, partly at assumed temperatures, and Cl's and Br's were 56% and 31% too dense in rev-vdW-DF2, though slow sticking may limit the measured ones. Against 2 measured falls of binding with coverage on Ru, the mean absolute error was 0.18 eV (41% of the mean size) in rev-vdW-DF2, 0.15 (34%) in r²SCAN+rVV10, 0.18 (40%) in optB88-vdW and 0.07 (16%) in RPBE. So rev-vdW-DF2 met our pass mark (20% in the layers, and 0.2 eV and 50% in the falls). No measured case was of a large ligand, or on Mo or a compound.", "For 42 random fragments and faces, a search twice as long from another seed differed by 0.010 eV a copy on average over 216 counts (4% of their mean change with coverage), and 0.24 at worst, where no atom of the slab had moved by over 0.8 Å. Where one had, it was 0.037 eV a copy on average over 69 counts (11% of their mean change with coverage), and 0.23 at worst.", "In 54 random cases with no spin in the narrower cells, VASP's r²SCAN+rVV10 gave the changes in a copy's mean energy with coverage within 0.011 eV of this program's on average (2.4% of their mean size), and 0.05 eV at worst."], "search": "At each count the learned potential PET-MAD began 48 to 112 relaxations, of ordered and random arrangements and of changes to the lowest. Another learned potential also ranked the lowest, with short anneals. DFT relaxed up to 4 of each count, and a lower one may exist.", "reaction": "NH3(g) → NH* + H2(g)", "how_to_read": "A further copy's energy is the mean for those added since the row before. Structures have z from the clean slab's highest atom. Distances between copies leave out H. Only the last listed copy vibrates, with everything else still, and it needn't be a typical one.", "clean_face_in_rev-vdW-DF2": {"sides_Å": [[11.3, 0.0], [-0.33, 9.78]], "repeats_of_its_smallest_cell": 3, "work_function_eV": 4.38, "highest_atoms_Å": "Si 7.23 2.15 -2.34; Si 3.25 8.67 -2.34; Si 10.89 5.41 -2.34; Ti 9.73 1.04 -2.31; Ti 5.75 7.56 -2.31; Ti 2.09 4.30 -2.31; Si 4.61 3.26 -2.24; Si 0.95 0.00 -2.24; Si 8.27 6.52 -2.24; Si 8.34 4.55 -0.61; Si 4.68 1.29 -0.61; Si 0.70 7.81 -0.61; Ti 10.79 3.55 -0.62; Ti 7.13 0.28 -0.62; Ti 3.15 6.81 -0.62; Si 1.98 2.47 -0.55; Si 9.29 8.99 -0.55; Si 5.63 5.73 -0.55; Si 11.26 1.05 -0.03; Si 7.28 7.57 -0.03; Si 3.62 4.31 -0.03; Ti 6.21 3.27 -0.07; Ti 2.55 0.00 -0.07; Ti 9.87 6.53 -0.07; Si 8.75 2.11 0.00; Si 4.76 8.63 0.00; Si 1.10 5.37 0.00"}, "layers": [{"copies": 1, "per_nm²": 0.9, "each_further_copy_eV": {"rev-vdW-DF2": -1.26, "r²SCAN+rVV10": -1.32, "optB88-vdW": -1.33, "RPBE": -0.79, "range": "0.54 eV, 46% of their mean size (0.07 eV without RPBE)", "signs": "agree"}, "in_rev-vdW-DF2": {"copies_by_their_bonds": {"N to 1 Si and 2 Ti": 1}, "bonds_to_the_slab_Å": {"N–Si": "1.77", "N–Ti": "2.11 to 2.12"}, "mean_bader_charge_e": -1.34, "work_function_eV": 4.13, "largest_move_of_a_slab_atom_Å": 0.18, "the_last_copy's_wavenumbers_cm-1": "325 393 588 596 781 3396", "structure_Å": "N 3.51 8.28 0.95; H 3.57 8.07 1.95"}}, {"copies": 4, "per_nm²": 3.6, "each_further_copy_eV": {"rev-vdW-DF2": -1.13, "r²SCAN+rVV10": -1.17, "optB88-vdW": -1.19, "RPBE": -0.65, "range": "0.54 eV, 52% of their mean size (0.06 eV without RPBE)", "signs": "agree"}, "mean_of_all_copies_eV": {"rev-vdW-DF2": -1.16, "r²SCAN+rVV10": -1.2, "optB88-vdW": -1.22, "RPBE": -0.68}, "in_rev-vdW-DF2": {"copies_by_their_bonds": {"N to 1 Si and 2 Ti": 3, "N to 2 Si and 1 Ti": 1}, "bonds_to_the_slab_Å": {"N–Si": "1.76 to 1.84", "N–Ti": "2.07 to 2.23"}, "to_the_nearest_other_copy_Å": "2.98 to 4.84", "mean_bader_charge_e": -1.39, "work_function_eV": 3.41, "largest_move_of_a_slab_atom_Å": 0.18, "the_last_copy_is_bonded": "N to 1 Si and 2 Ti", "the_last_copy's_wavenumbers_cm-1": "306 431 553 591 753 3402", "structure_Å": "N 3.51 8.33 0.98; H 3.59 8.09 1.97; N 7.44 1.77 0.95; H 7.47 1.53 1.94; N 2.69 5.37 1.02; H 2.82 5.59 2.02; N -0.27 5.04 0.98; H -0.26 4.73 1.95"}}, {"copies": 6, "per_nm²": 5.4, "each_further_copy_eV": {"rev-vdW-DF2": -0.9, "r²SCAN+rVV10": -0.93, "optB88-vdW": -0.95, "RPBE": -0.41, "range": "0.54 eV, 68% of their mean size (0.05 eV without RPBE)", "signs": "agree"}, "mean_of_all_copies_eV": {"rev-vdW-DF2": -1.07, "r²SCAN+rVV10": -1.11, "optB88-vdW": -1.13, "RPBE": -0.59}, "in_rev-vdW-DF2": {"copies_by_their_bonds": {"N to 2 Si and 1 Ti": 3, "N to 1 Si and 2 Ti": 3}, "bonds_to_the_slab_Å": {"N–Si": "1.76 to 1.83", "N–Ti": "2.06 to 2.23"}, "to_the_nearest_other_copy_Å": "2.96", "mean_bader_charge_e": -1.43, "work_function_eV": 2.95, "largest_move_of_a_slab_atom_Å": 0.16, "the_last_copy_is_bonded": "N to 2 Si and 1 Ti", "the_last_copy's_wavenumbers_cm-1": "316 499 584 635 928 3338", "structure_Å": "N 10.33 2.09 1.03; H 10.45 2.31 2.02; N 11.04 5.07 0.97; H 11.06 4.77 1.95; N 3.39 8.33 0.97; H 3.42 8.03 1.95; N 2.68 5.35 1.03; H 2.81 5.57 2.02; N 7.38 1.81 0.97; H 7.41 1.51 1.95; N 6.34 8.61 1.03; H 6.47 8.83 2.02"}}, {"copies": 8, "per_nm²": 7.2, "each_further_copy_eV": {"rev-vdW-DF2": -0.45, "r²SCAN+rVV10": -0.48, "optB88-vdW": -0.54, "RPBE": 0.02, "range": "0.56 eV, 150% of their mean size (0.09 eV without RPBE)", "signs": "too near zero to tell"}, "mean_of_all_copies_eV": {"rev-vdW-DF2": -0.92, "r²SCAN+rVV10": -0.95, "optB88-vdW": -0.98, "RPBE": -0.44}, "in_rev-vdW-DF2": {"copies_by_their_bonds": {"N to 2 Si and 1 Ti": 3, "N to 1 Si and 2 Ti": 3, "N to 1 Si and 1 Ti": 2}, "bonds_to_the_slab_Å": {"N–Si": "1.75 to 1.83", "N–Ti": "1.99 to 2.24"}, "to_the_nearest_other_copy_Å": "2.89 to 2.95", "mean_bader_charge_e": -1.39, "work_function_eV": 3.22, "largest_move_of_a_slab_atom_Å": 0.26, "the_last_copy_is_bonded": "N to 2 Si and 1 Ti", "the_last_copy's_wavenumbers_cm-1": "335 543 601 660 926 3338", "structure_Å": "N 10.17 2.19 1.07; H 10.27 2.46 2.06; N 8.33 6.70 1.33; H 7.88 5.93 1.82; N 3.35 8.25 0.95; H 3.41 8.03 1.95; N 11.08 5.01 0.96; H 11.12 4.78 1.95; N 0.62 9.91 1.28; H 0.15 9.15 1.79; N 2.71 5.30 1.02; H 2.83 5.53 2.01; N 7.30 1.81 0.98; H 7.35 1.51 1.96; N 6.20 8.72 1.07; H 6.27 9.00 2.06"}}, {"copies": 10, "per_nm²": 9.0, "each_further_copy_eV": {"rev-vdW-DF2": -0.09, "r²SCAN+rVV10": -0.14, "optB88-vdW": -0.17, "RPBE": 0.47, "range": "0.64 eV, 294% of their mean size (0.08 eV without RPBE)", "signs": "differ, but only by RPBE's"}, "mean_of_all_copies_eV": {"rev-vdW-DF2": -0.75, "r²SCAN+rVV10": -0.79, "optB88-vdW": -0.82, "RPBE": -0.26}, "in_rev-vdW-DF2": {"copies_by_their_bonds": {"N to 2 Si and 1 Ti": 5, "N to 1 Si and 2 Ti": 3, "N to 2 Si": 1, "N to 1 Si and 1 Ti": 1}, "bonds_to_the_slab_Å": {"N–Si": "1.75 to 1.94", "N–Ti": "2.00 to 2.32"}, "to_the_nearest_other_copy_Å": "2.79 to 3.04", "mean_bader_charge_e": -1.44, "work_function_eV": 2.8, "largest_move_of_a_slab_atom_Å": 0.45, "the_last_copy_is_bonded": "N to 2 Si and 1 Ti", "the_last_copy's_wavenumbers_cm-1": "393 558 615 684 926 3298", "structure_Å": "N 10.22 2.18 1.11; H 10.28 2.51 2.08; N 4.33 2.71 0.71; H 4.02 2.41 1.64; N 8.69 7.89 0.71; H 8.85 8.21 1.67; N 6.38 6.11 1.07; H 6.95 5.49 1.65; N 11.09 4.98 0.98; H 11.17 4.69 1.95; N 3.34 8.22 0.98; H 3.45 8.01 1.98; N 0.87 10.12 1.51; H 0.55 9.38 2.15; N 2.68 5.24 1.02; H 2.85 5.50 2.00; N 7.36 1.82 0.97; H 7.36 1.54 1.96; N 6.14 8.94 1.06; H 6.15 9.24 2.04"}}, {"copies": 12, "per_nm²": 10.9, "mean_of_all_copies_eV": {"rev-vdW-DF2": -0.65, "r²SCAN+rVV10": -0.69, "optB88-vdW": -0.73, "RPBE": -0.13}, "in_rev-vdW-DF2": {"copies_by_their_bonds": {"N to 2 Si and 1 Ti": 5, "N to 1 Si and 2 Ti": 3, "N to 2 Si and 2 Ti": 2, "N to 1 Si and 1 Ti": 2}, "bonds_to_the_slab_Å": {"N–Si": "1.73 to 1.89", "N–Ti": "1.99 to 2.44"}, "to_the_nearest_other_copy_Å": "2.53 to 2.89", "mean_bader_charge_e": -1.44, "work_function_eV": 2.83, "largest_move_of_a_slab_atom_Å": 1.03, "the_last_copy_is_bonded": "N to 2 Si and 1 Ti", "the_last_copy's_wavenumbers_cm-1": "341 461 625 698 1010 3278", "structure_Å": "N 2.76 5.05 1.19; H 2.82 5.37 2.17; N 10.34 1.87 1.04; H 10.52 2.15 2.01; N 11.09 4.60 1.03; H 11.00 4.26 1.98; N 3.40 8.01 1.02; H 3.32 7.72 2.00; N 11.82 9.37 0.66; H 11.46 9.07 1.57; N 7.43 1.67 0.98; H 7.43 1.40 1.97; N 0.88 6.79 0.36; H 1.00 7.10 1.34; N 6.47 8.26 1.14; H 6.59 8.61 2.10; N 8.84 6.56 1.72; H 8.74 5.82 2.42; N 4.91 3.17 1.76; H 4.99 3.59 2.69; N 4.94 0.36 0.32; H 4.99 0.79 1.26; N 6.38 5.46 0.85; H 5.78 5.55 1.69"}}, {"copies": 14, "per_nm²": 12.7, "mean_of_all_copies_eV": {"rev-vdW-DF2": -0.58, "r²SCAN+rVV10": -0.62, "optB88-vdW": -0.68, "RPBE": -0.05}, "in_rev-vdW-DF2": {"copies_by_their_bonds": {"N to 2 Si and 1 Ti": 5, "N to 1 Si and 1 Ti": 3, "N to 2 Si and 2 Ti": 3, "N to 1 Si and 2 Ti": 3}, "bonds_to_the_slab_Å": {"N–Si": "1.72 to 1.85", "N–Ti": "1.99 to 2.49"}, "to_the_nearest_other_copy_Å": "2.55 to 2.85", "mean_bader_charge_e": -1.43, "work_function_eV": 2.93, "largest_move_of_a_slab_atom_Å": 1.15, "the_last_copy_is_bonded": "N to 2 Si and 1 Ti", "the_last_copy's_wavenumbers_cm-1": "285 541 585 632 1002 3305", "structure_Å": "N 6.47 8.32 1.24; H 6.57 8.69 2.19; N 5.29 3.36 1.68; H 5.23 2.70 2.46; N 8.66 3.58 0.33; H 8.74 3.97 1.28; N 10.21 8.75 0.79; H 9.69 8.70 1.68; N 2.84 2.21 0.79; H 2.36 2.17 1.70; N 3.48 7.91 1.05; H 3.40 7.56 2.01; N 11.14 4.71 1.05; H 11.06 4.36 2.01; N 8.77 6.59 1.71; H 8.53 5.91 2.44; N 1.29 9.84 1.94; H 1.19 9.13 2.67; N 2.88 4.99 1.13; H 2.99 5.36 2.08; N 1.06 6.84 0.31; H 1.22 7.24 1.24; N 7.50 1.42 1.03; H 7.43 1.16 2.02; N 4.99 0.31 0.34; H 5.16 0.78 1.24; N 10.50 1.71 1.22; H 10.52 2.06 2.19"}}, {"copies": 16, "per_nm²": 14.5, "mean_of_all_copies_eV": {"rev-vdW-DF2": -0.49, "r²SCAN+rVV10": -0.53, "optB88-vdW": -0.58, "RPBE": 0.06}, "in_rev-vdW-DF2": {"copies_by_their_bonds": {"N to 2 Si and 1 Ti": 5, "N to 1 Si and 1 Ti": 3, "N to 2 Si and 2 Ti": 3, "N to 1 Si and 2 Ti": 3, "N to 3 Si": 1, "N to 2 Si": 1}, "bonds_to_the_slab_Å": {"N–Si": "1.71 to 1.96", "N–Ti": "2.03 to 2.48"}, "to_the_nearest_other_copy_Å": "2.53 to 2.84", "mean_bader_charge_e": -1.45, "work_function_eV": 2.89, "largest_move_of_a_slab_atom_Å": 1.54, "the_last_copy_is_bonded": "N to 2 Si", "the_last_copy's_wavenumbers_cm-1": "297 500 577 700 1026 3429", "structure_Å": "N 6.55 8.21 1.12; H 6.66 8.54 2.08; N 5.36 3.39 1.92; H 5.20 2.63 2.59; N 8.79 3.44 0.42; H 8.95 3.97 1.29; N 6.62 5.46 0.75; H 6.18 5.42 1.68; N 10.61 8.89 0.61; H 10.30 8.22 1.35; N 3.08 2.26 0.73; H 2.61 2.17 1.65; N 3.54 7.97 1.07; H 3.50 7.62 2.03; N 0.53 1.92 0.36; H 0.67 2.62 1.13; N 11.20 4.62 0.93; H 11.05 4.38 1.91; N 9.05 6.69 1.56; H 8.99 6.07 2.38; N 1.40 9.96 2.05; H 1.47 9.21 2.74; N 2.86 4.97 1.22; H 2.86 5.32 2.19; N 1.06 6.83 0.35; H 1.13 7.10 1.34; N 7.40 1.37 1.06; H 7.18 1.01 1.99; N 5.08 0.30 0.28; H 5.23 0.69 1.22; N 10.03 1.29 2.02; H 9.49 0.83 2.75"}}, {"copies": 18, "per_nm²": 16.3, "mean_of_all_copies_eV": {"rev-vdW-DF2": -0.42, "r²SCAN+rVV10": -0.46, "optB88-vdW": -0.51, "RPBE": 0.15}, "in_rev-vdW-DF2": {"copies_by_their_bonds": {"N to 2 Si and 1 Ti": 6, "N to 2 Si and 2 Ti": 3, "N to 1 Si and 1 Ti": 3, "N to 2 Si": 3, "N to 1 Si and 2 Ti": 3}, "bonds_to_the_slab_Å": {"N–Si": "1.71 to 1.85", "N–Ti": "2.08 to 2.30"}, "to_the_nearest_other_copy_Å": "2.46 to 2.68", "mean_bader_charge_e": -1.45, "work_function_eV": 2.95, "largest_move_of_a_slab_atom_Å": 1.5, "the_last_copy_is_bonded": "N to 2 Si and 1 Ti", "the_last_copy's_wavenumbers_cm-1": "350 512 748 773 1185 3160", "structure_Å": "N 0.51 1.81 0.30; H 0.65 2.41 1.14; N 8.77 3.45 0.38; H 8.87 3.92 1.30; N 1.37 9.81 1.91; H 1.44 9.04 2.58; N 6.06 7.74 1.92; H 5.49 7.33 2.66; N 11.10 4.59 0.97; H 10.87 4.21 1.89; N 9.02 6.55 1.91; H 9.08 5.77 2.58; N 3.07 2.11 0.76; H 2.55 1.77 1.60; N 2.41 4.48 1.92; H 1.84 4.07 2.66; N 5.36 3.29 1.91; H 5.43 2.51 2.58; N 5.11 0.19 0.38; H 5.21 0.65 1.30; N 1.12 6.71 0.38; H 1.23 7.18 1.30; N 6.72 5.37 0.76; H 6.21 5.03 1.60; N 3.46 7.86 0.97; H 3.23 7.47 1.89; N 4.17 5.07 0.30; H 4.31 5.67 1.14; N 10.05 1.22 1.92; H 9.48 0.81 2.66; N 10.38 8.64 0.76; H 9.87 8.30 1.60; N 7.45 1.33 0.97; H 7.21 0.95 1.89; N 7.83 8.33 0.30; H 7.97 8.93 1.14"}}, {"copies": 19, "per_nm²": 17.2, "mean_of_all_copies_eV": {"rev-vdW-DF2": -0.26, "r²SCAN+rVV10": -0.29, "optB88-vdW": -0.35, "RPBE": 0.27}, "in_rev-vdW-DF2": {"copies_by_their_bonds": {"N to 2 Si and 1 Ti": 9, "N to 1 Ti": 3, "N to 2 Si": 2, "N to 1 Si and 2 Ti": 2, "N to 2 Si and 2 Ti": 1, "N to 1 Si and 1 Ti": 1, "H to 2 Ti; N to 2 Si and 2 Ti": 1}, "bonds_to_the_slab_Å": {"H–Ti": "1.93 to 2.13", "N–Si": "1.73 to 1.90", "N–Ti": "1.71 to 2.44"}, "to_the_nearest_other_copy_Å": "2.43 to 2.98", "mean_bader_charge_e": -1.37, "work_function_eV": 3.23, "largest_move_of_a_slab_atom_Å": 1.62, "the_last_copy_is_bonded": "N to 2 Si and 1 Ti", "the_last_copy's_wavenumbers_cm-1": "352 465 711 795 1138 3313", "structure_Å": "N 5.88 7.67 1.60; H 5.94 7.78 2.61; N 3.10 7.65 1.24; H 3.21 7.10 2.09; N 2.62 0.16 2.99; H 2.68 0.36 3.98; N 6.35 3.16 3.19; H 6.37 3.24 4.21; N 1.48 1.47 0.57; H 1.28 2.21 1.27; N 8.46 8.40 0.61; H 8.60 9.09 1.36; N 8.28 3.40 0.67; H 8.80 3.77 1.48; N 5.51 4.71 0.80; H 5.41 5.44 1.52; N 0.24 8.88 0.78; H -0.18 8.47 1.64; N 0.76 6.46 0.43; H 1.04 6.82 1.35; N 2.81 4.89 1.19; H 2.94 5.09 2.19; N 7.94 5.91 0.72; H 7.65 5.52 1.62; N 10.02 1.16 1.44; H 10.18 1.38 2.42; N 0.14 3.82 1.14; H -0.23 4.17 2.03; N 9.91 5.13 -0.64; H 10.39 4.81 0.28; N 10.08 6.71 2.51; H 10.24 6.68 3.52; N 7.23 1.08 1.17; H 7.36 0.46 1.98; N 4.34 2.45 0.77; H 3.72 2.08 1.51; N 4.61 0.05 0.57; H 5.04 0.43 1.42"}}], "denser_layers": "The search stopped once further copies bound over 3.5 eV more weakly than a lone one on PET-MAD. Beyond 18 in the cell further copies bind over 3.5 eV more weakly than a lone one in rev-vdW-DF2, so those rows are forced packings. A real layer may saturate well before that, or take up more by rebuilding the face further.", "lower_structures": ["In rev-vdW-DF2, with 19 in the cell, a start in which two copies came within bonding distance ended 1.58 eV a cell lower, so that layer is at best metastable."], "whether_the_methods_agree_on_further_copies": {"margin_eV": 0.05, "on_each_member's_sign": {"agree": 3, "disagree": 1, "too_close_to_tell": 1}, "on_each_pair's_order": {"agree": 10, "disagree": 0}}, "doubts": ["Some of these results are doubtful; see the notes after them."], "notes_on_the_results": {"doubts": ["With 12, 14, 16, 18, 19 in the cell, atoms of the slab move by up to 1.6 Å, which the listed structures don't show. So those energies include a lifting of atoms or a rebuilding of the face, which wasn't searched for itself. They can lie several eV a cell above the lowest, so no further copy's energy is listed between such a row and the next."]}, "run_times": ["a search for a fragment's layers with the learned potential PET-MAD (112 atoms): 2,706 s on 16 vCPUs (AMD EPYC).", "anneals by molecular dynamics, and relaxations with a learned potential, and not DFT, 10 runs (74 to 110 atoms): 75 to 122 s each on one shared H100.", "relaxations with a learned potential, and not DFT, 10 runs (74 to 110 atoms): 1 to 2 s each on one shared H100.", "rev-vdW-DF2 relaxation of a slab in our DFT code, 40 runs (72 to 110 atoms): 31 to 589 s each on 16 vCPUs (AMD EPYC, Intel Xeon).", "rev-vdW-DF2 single point on a slab in our DFT code, with a search for lower electronic states, 12 runs (72 to 110 atoms): 14 to 507 s each on 16 vCPUs (AMD EPYC, Intel Xeon).", "r²SCAN+rVV10 single point on a slab in our DFT code, with a search for lower electronic states, 11 runs (72 to 110 atoms): 86 to 346 s each on 16 vCPUs (AMD EPYC, Intel Xeon).", "optB88-vdW single point on a slab in our DFT code, with a search for lower electronic states, 11 runs (72 to 110 atoms): 31 to 143 s each on 16 vCPUs (AMD EPYC, Intel Xeon).", "RPBE single point on a slab in our DFT code, with a search for lower electronic states, 11 runs (72 to 110 atoms): 28 to 88 s each on 16 vCPUs (AMD EPYC, Intel Xeon).", "rev-vdW-DF2 force constants of an adsorbate by finite differences in our DFT code, 10 runs (74 to 110 atoms): 100 to 348 s each on 16 vCPUs (AMD EPYC, Intel Xeon)."]}